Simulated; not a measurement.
{"formula": "Ca8RhPt2", "space_group": "Cm", "property": "orbital make-up of the electronic states", "method": {"name": "r²SCAN, with Löwdin's projections of the states", "program": "our DFT code", "known_error": "In our tests on 61 crystals, our DFT code and VASP agreed within 0.05 eV on a centre and 1 point on a share nine times in ten, but another choice of orbitals often changes a share by 10 to 60% of itself, and typically moves a centre by 0.1 eV, or by 0.3 for an early metal's d and 0.7 for a metal's p."}, "notes": ["Our DFT code projects the states on free atoms' orbitals, made orthogonal by Löwdin's method, and our own script averages over energy, so counts and shares are approximate.", "A shell's centre is the mean energy of the middle 80% of its filled states, over all its element's atoms, and its marks are the means around their 10% and 90% points. Its count includes its share of the bonds, so a formally empty shell has one too.", "Energies are from the Fermi level, and states are counted down to −12 eV. A shell may have gaps between its marks, so its centre is a mean and needn't be a level. Weight in a distant band can pull a mark far out, and the centre too.", "Densities of states are of both spins, and are converged to about 5%, except beside narrow peaks and in dips. Those at the Fermi level are averaged over about 0.1 eV, so beside a steep edge they take in its tail.", "The rest of the states lies in shells that aren't named, such as most elements' outer s, or in no orbital, as between the atoms. Most metals' empty p shells aren't projected on, so their neighbours' counts and shares take in part of that weight.", "The empty d shell of Ca is projected on for the shares, and not for the counts.", "The d shell of Ca is wide enough to take in part of the neighbours' states, so its weight at the Fermi level can be too high.", "These states are calculated without spin–orbit coupling, which would split Pt 5d."], "structure": {"cell": {"a": 8.689, "b": 12.76, "c": 6.211, "beta": 108.58}, "sites": [["Ca", "2a", 0, 0, 0], ["Ca", "2a", 0.29, 0, 0.6145], ["Ca", "4b", 0.1359, 0.2896, 0.7937], ["Ca", "4b", 0.3456, 0.3689, 0.3802], ["Ca", "4b", 0.4395, 0.1334, 0.1852], ["Rh", "2a", 0.6367, 0, 0.9913], ["Pt", "4b", 0.1513, 0.1837, 0.3138]], "relaxed_in": "r²SCAN", "starting_structure": "a calculated one from the Alexandria database"}, "values": {"filled_shells": {"Rh 4d": {"electrons_per_atom": 9.1, "centre_eV": -1.74, "lower_mark_eV": -1.9, "upper_mark_eV": -1.4}, "Pt 5d": {"electrons_per_atom": 9.5, "centre_eV": -3.02, "lower_mark_eV": -3.3, "upper_mark_eV": -2.7}}, "states_at_the_fermi_level_per_eV_per_atom": 0.43, "mean_states_per_eV_per_atom_in_ranges_from_the_fermi_level": {"−1.5 to 0 eV": 0.5, "−0.3 to 0 eV": 0.56, "0 to 0.3 eV": 0.41, "0 to 1.5 eV": 0.78}, "shares_at_the_fermi_level_percent": {"Ca 3d": 54, "Rh 4d": 5, "Pt 5d": 3, "the rest": 39}, "states_at_the_fermi_level_per_eV_per_atom_of_its_element": {"Ca 3d": 0.32, "Rh 4d": 0.22, "Pt 5d": 0.062}}, "ground_state": {"method": "r²SCAN", "program": "our DFT code", "energy_above_hull_meV_per_atom": 85, "magnetic_order": "none"}, "notes_on_the_results": {"notes": ["Within 1.5 eV of the Fermi level the density of states, per eV and atom and averaged over about 0.1 eV, is highest (1.28) at the upper end of that range. Within 1.5 eV of the Fermi level it is lowest (0.38) at +0.10 eV."]}, "run_times": {"this_property": ["Our DFT code, r²SCAN single point with density of states, 2 runs (11 atoms, 150 k-points, 1,100-point k-mesh for the density of states): 81 to 92 s each on 16 vCPUs (AMD EPYC).", "Of these, the runs added for the analysis of the shells (methods run: r²SCAN) used 22 vCPU-minutes.", "Of these, the runs added for the analysis of the Fermi level (methods run: r²SCAN) used 25 vCPU-minutes.", "A calculation may also rest on runs that weren't added for it."]}}